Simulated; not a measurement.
{"formula": "Rb2PtCl6", "space_group": "Fm-3m", "property": "lattice thermal conductivity", "of": {"temperature_K": 600}, "method": {"name": "the phonons' Boltzmann equation with three-phonon, four-phonon and isotope scattering, and wave-like tunnelling between branches, on forces from r²SCAN+rVV10", "program": "The DFT code, phono3py 4.13 and FourPhonon 1.3, with our own scripts for the force constants", "known_error": "In our tests near 300 K, some in PBEsol, crystals that were too anharmonic for this method or had imaginary modes came out at 0.3 to 4 times the measured value."}, "notes": ["Wavevectors q are in the reciprocal axes of the conventional cell.", "The values leave out spin–orbit coupling.", "The remaining notes are on the crystal's structure and ground state.", "In our tests on compounds of Rh, Ir, Pd, Pt or Au with oxygen or a halogen, the gap in r²SCAN+rVV10 was typically 30 to 50% narrower than HSE06's, which may itself be too wide.", "With spin–orbit coupling a gap in r²SCAN+rVV10 is usually too narrow, so it needn't be nearer the real one than the gap without."], "caution": "Some of these results are doubtful; see the notes after them.", "structure": {"cell": {"a": 9.824}, "sites": [["Rb", "8c", 0.25, 0.25, 0.25], ["Pt", "4a", 0, 0, 0], ["Cl", "24e", 0.2374, 0, 0]], "relaxed_in": "r²SCAN+rVV10", "starting_structure": "a measured one from the Crystallography Open Database"}, "values": {"conductivity_W_per_m_K": null}, "ground_state": {"method": "r²SCAN+rVV10", "program": "dft", "energy_above_hull_meV_per_atom": 0, "magnetic_order": "none"}, "notes_on_the_results": {"notes": ["The conductivity isn't settled, since at 600 K the calculated widths of its phonons are on average 12.1% of their frequencies, and we trust this perturbation theory only up to 8%. Without four-phonon scattering, whose calculated rates are unsure once they are so high, the mean width would be 5.0%. The fitted force constants give no imaginary phonon.", "The solution itself came to 0.46 W/(m K), as a mean over directions. That and the figures below may be far off, and count as no values. In our tests, crystals that were too anharmonic mostly came out at 0.4 to 0.9 times their measured conductivities, but CuI at 4 times. The force constants were fitted to the forces in 56 randomly displaced supercells, with Born charges found by perturbation theory with r²SCAN.", "The heat capacity is 1.55 MJ/(m³ K). In displacements as large as classical thermal motion's, the cubic forces are 28% of the harmonic ones. The strongest bonds set that figure, which says little of a loosely held atom. Over all the modes, most of which carry little heat, the phonons' widths are on average 12.1% of their frequencies, and would be 5.0% without four-phonon scattering. Four-phonon collisions make 41% of the scattering of those that carry the heat.", "Half of the heat is carried by phonons below 37 cm⁻¹, and nine tenths below 59, in a spectrum that reaches 343 and whose widest gap runs from 189 to 313. Half is carried by free paths of over 4.4 nm, in modes that hold 1.9% of the heat capacity. Half is carried by phonons that are faster than 1.6 km/s, and half by those that live longer than 2.8 ps. These medians follow whichever modes still carry the heat, so more scattering can raise them.", "By frequency, 19% of the heat is carried below 20 cm⁻¹, and from there, in steps of 10 cm⁻¹, the shares are 17, 26, 23, 6, 3, 1 and 1%, with 4% above 90. By branch, counted from the lowest at each wavevector, the first 6 carry 26, 31, 32, 1, 2 and 1%, and the other 21 together 7%.", "These are the 8 modes with the largest shares of the heat on this mesh of 1,331 wavevectors, each with its number of equivalent wavevectors, its frequency, speed and lifetime, and their joint share: branch 3 at q = (1/11, 1/11, 1/11), ×8, 16 cm⁻¹, 3.0 km/s, 7.0 ps, 3.6%; branch 3 at q = (3/11, 1/11, 1/11), ×24, 29 cm⁻¹, 2.7 km/s, 3.7 ps, 3.3%; branch 3 at q = (2/11, 0, 0), ×6, 17 cm⁻¹, 2.6 km/s, 11 ps, 3.1%; branch 3 at q = (3/11, 3/11, 1/11), ×24, 38 cm⁻¹, 2.5 km/s, 3.7 ps, 2.6%; branch 3 at q = (5/11, 3/11, 1/11), ×48, 48 cm⁻¹, 2.0 km/s, 2.6 ps, 2.3%; branch 3 at q = (4/11, 2/11, 0), ×24, 37 cm⁻¹, 2.4 km/s, 3.6 ps, 2.3%; branch 3 at q = (4/11, 2/11, 2/11), ×24, 42 cm⁻¹, 2.4 km/s, 3.5 ps, 2.2%; branch 3 at q = (2/11, 2/11, 0), ×12, 25 cm⁻¹, 2.7 km/s, 4.2 ps, 2.1%. The modes nearest Γ also stand for the longer waves that the mesh misses, so their shares, and those of the lowest frequencies, depend on the mesh. The four-phonon rates are sampled at random, so the lifetime and share of a mode that is scattered mostly that way can be far off.", "It would be 93% higher without four-phonon scattering, 1% higher with one isotope of each element, and 1% lower by relaxation times, which treat every collision as resisting the flow. The rise without four-phonon scattering is more than those collisions' share suggests, partly since it rests on modes with little other scattering, which are sampled coarsely. Tunnelling between modes gives 28% of it, or 0.13 W/(m K), which is left out of the shares of the heat above. Our own correction for the longest sound waves, which phono3py's mesh samples poorly, gives 5% of the conductivity. In grains of 100 nm, whose walls scatter every phonon, it is 0.43 W/(m K), or 93% as much. That includes 0.13 W/(m K) of tunnelling, which was calculated again with the walls' scattering added to the modes' widths. Of the heat in those grains, tunnelling aside, half is carried below 37 cm⁻¹ and nine tenths below 61, and the lowest three branches carry 88%. Tunnelling isn't calculated again for the mean values without four-phonon scattering and with one isotope of each element, but is held at 0.13 W/(m K).", "By the fitted force constants, the lowest optical mode at Γ is 58 cm⁻¹, with 100% of its kinetic energy on Cl; and the lowest mode of the waves that double the cell, at L, is 33 cm⁻¹, moving the atoms mostly across the wavevector, with 39% of its kinetic energy on Pt, 39% on Cl and 22% on Rb. Under 40 cm⁻¹ the fit can be off by tens of cm⁻¹, and can hide a weak instability. A mode can be low because its atoms are heavy, so these shares needn't show which atom is held most loosely.", "At 600 K its phonons are strongly damped. Heat then also shifts their frequencies, which is left out, and can change the value by a third or more.", "A separate calculation of its harmonic spectrum, by frozen waves, found no imaginary mode at its own wavevectors."]}, "run_times": {"this_property": ["Drawing of randomly displaced supercells: 1 s on 4 vCPUs (AMD EPYC).", "r²SCAN+rVV10 single point, 42 runs: from 12 s (27 atoms, 4 k-points) to 24 s (27 atoms, 9 k-points) on 4 vCPUs (AMD EPYC), summing to 11 min.", "r²SCAN+rVV10 single point, 18 runs (45 atoms): from 6 s to 14 s (both of those: 4 k-points) on 16 vCPUs (AMD EPYC), summing to 2.8 min.", "r²SCAN DFPT permittivity and Born charges with their ground state (9 atoms, 4×4×4 k-mesh, further k-points of its own for the field's response): 17 s on 4 vCPUs (AMD EPYC).", "phono3py and FourPhonon, phonon Boltzmann transport with three-phonon scattering and randomly sampled four-phonon processes, after a fit of force constants to given forces (9 atoms, 1,331 three-phonon q-points): 59 s on 16 vCPUs (AMD EPYC).", "Together these used 1.8 vCPU-hours."]}}